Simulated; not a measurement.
{"formula": "GeS2", "space_group": "Fdd2", "property": "point defect", "of": {"defect": "Ga on Ge's site", "site": ["Ge", "8a", 0, 0, 0]}, "method": {"name": "HSE06 supercell at one k-point, with the atoms held where r²SCAN+rVV10 left them after a search in PBEsol, and corrected for its size", "program": "VASP 6.6.1, with our DFT code for the band gap and the permittivities, and pydefect 0.10.1 for the correction", "known_error": "Only two deep acceptors' levels were checked, which were 0.06 and 0.13 eV deeper than measured; it binds localised holes less deeply than our study in r²SCAN, by up to 2 eV in the widest gaps."}, "notes": ["Charges from +1 to −1 were calculated, in a supercell of 54 atoms whose images lie 11.8 Å apart. There, at one mean-value k-point, away from Γ, VASP relaxed 13 defect structures with PBEsol, and then, with r²SCAN+rVV10, the best at each charge that the defect held. A relaxation stops, often at its first step in the second functional, once it is predicted to gain under 4 meV more in the first or 8 meV in the second, and that gain is counted. One that runs out of steps may have up to 50 meV left. The size correction (after Kumagai and Oba) uses a static permittivity of 5.3 to 8.5 by axis. Of two sites it is on the one that is lowest at a charge of −1, by 0.03 eV in PBEsol. Its other charges were started only there, and on another site its levels may differ.", "Only the nearest neighbours are listed, so longer bonds may be left out.", "The remaining notes are on the crystal's structure and ground state.", "The gap in r²SCAN+rVV10 is typically 20 to 30% too narrow, by our tests."], "caution": "Some of these results are doubtful; see the notes after them.", "values": {"host_band_gap_eV": 3.53, "stable_charges": [0, -1], "further_charges_may_be_stable": true, "transition_levels": [{"charges": "0/-1", "above_valence_band_eV": 0.83, "below_conduction_band_eV": 2.7}]}, "structure": {"cell": {"a": 11.762, "b": 22.524, "c": 6.885}, "sites": [["Ge", "8a", 0, 0, 0], ["Ge", "16b", 0.1243, 0.1124, 0.2664], ["S", "16b", 0.0497, 0.4258, 0.3032], ["S", "16b", 0.0595, 0.3716, 0.8175], ["S", "16b", 0.0908, 0.2712, 0.4115]], "relaxed_in": "r²SCAN+rVV10", "starting_structure": "a calculated one from the Materials Project"}, "ground_state": {"method": "r²SCAN+rVV10", "program": "our DFT code", "energy_above_hull_meV_per_atom": 6, "magnetic_order": "none"}, "notes_on_the_results": {"notes": ["VASP then ran HSE06 on three of the defect's structures and on the perfect cell, with the atoms held. Those are the states that were stable in r²SCAN or might become so, and the hybrid hasn't tested any other charge. The valence-band top is the perfect cell's highest level, moved by r²SCAN's step from its k-point to the true top, and the gap of 3.5 eV is HSE06's by our DFT code.", "As the Fermi level rises through the gap, the defect's charge goes from 0 to −1. (0/−1) lies 0.83 eV above the valence-band top and 2.70 eV below the conduction-band bottom. No positive state was found to be stable in the gap (but no starting structure put a second hole into the first one's distortion).", "Counting from the valence-band top, the study from r²SCAN+rVV10's energies, in the same gap, has (0/−1) at 1.09 eV. That study's energy at a charge of 0 isn't plain r²SCAN's, whose self-interaction tends to spread a carrier. The trapped hole's energy is taken from its orbital, as calculated in the same structure without that carrier.", "At a charge of −1, it has 4 S at 2.28 Å, where Ge had 4 S at 2.23 Å. At a charge of 0, with one unpaired electron and 88% of the atoms' spin on two S, it has 4 S at 2.21 to 2.33 Å, where Ge had 4 S at 2.23 Å.", "With self-interaction taken out, the study in r²SCAN traps a hole 1.09 eV from the valence-band top, at a charge of 0. Methods can differ by half an eV or more on such a carrier, even on one structure.", "HSE06 often makes so wide a gap too narrow, by a few tenths of an eV or, in the widest, by over 2 eV, so levels may lie further from one edge or both than is given, and one just inside the true gap may be missed.", "The remaining notes are on the crystal's structure and ground state.", "The crystal's relaxation began in space group Pc with 36 atoms in the primitive cell, and ended within 0.03 Å of the higher symmetry of space group Fdd2.", "The crystal lies 6 meV per atom above another structure of this formula, a measured one (COD 1528803) in space group I-42d."]}, "run_times": {"this_property": ["Our DFT code, r²SCAN single point, 2 runs (18 atoms): 14 s (20 k-points) and 30 s (96 k-points) on 4 vCPUs (AMD EPYC).", "Our DFT code, r²SCAN single point with band energies, 2 runs (18 atoms, 20 k-points): 13 s (bands at 37 k-points) and 17 s (bands at 55 k-points) on 16 vCPUs (AMD EPYC).", "Our DFT code, r²SCAN single point with band energies (18 atoms, 20 k-points, bands at 20 k-points): 24 s on 4 vCPUs (AMD EPYC).", "Our DFT code, HSE06 single point with band energies (18 atoms, 20 k-points, bands at 6 k-points): 32 min on 16 vCPUs (AMD EPYC).", "Our DFT code, r²SCAN single point with band energies (18 atoms, 63 k-points, bands at 4 k-points): 20 s on 4 vCPUs (AMD EPYC).", "Our DFT code, r²SCAN DFPT Γ-point phonons, permittivity and Born charges with their ground state (18 atoms, 32 k-points, further k-points of its own for the field's response): 71 s on 16 vCPUs (AMD EPYC).", "pydefect, finite-size charge corrections, 22 runs: 2 to 3 s each on 4 vCPUs, summing to 46 s.", "Its runs, timed or not, include those on the perfect crystal, and the semilocal search for the defect's structures."]}}